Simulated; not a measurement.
{"formula": "AlTc3O12", "space_group": "R3c", "property": "electric field gradients and quadrupole couplings", "method": {"name": "r²SCAN", "program": "dft", "known_error": "In our tests on 74 crystals, 83 quadrupole couplings of various elements lay typically 10% from the measured ones, and within 25% four times in five, though small ones can be far off."}, "notes": ["The gradients are for atoms at rest. Vzz is the tensor's principal value of largest size. A coupling is the size of eQVzz/h, for the isotope's tabulated quadrupole moment Q (Stone, IAEA, INDC(NDS)-0833, 2021). A site's number counts its element's sites in the structure's order.", "The remaining notes are on the crystal's structure and ground state.", "The gap in r²SCAN is typically 20 to 30% too narrow, by our tests."], "values": {"sites": {"Al": {"Vzz_1e21_V_per_m2": -0.139, "asymmetry": 0.0, "Vzz_axis": "along c", "isotope": "27Al", "quadrupole_coupling_size_MHz": 0.494, "highest_NQR_line_MHz": 0.148}, "Tc": {"Vzz_1e21_V_per_m2": -4.85, "asymmetry": 0.23, "isotope": "99Tc", "quadrupole_coupling_size_MHz": 15.1, "highest_NQR_line_MHz": 2.51}, "O1": {"Vzz_1e21_V_per_m2": 6.06, "asymmetry": 0.37, "isotope": "17O", "quadrupole_coupling_size_MHz": 3.75, "highest_NQR_line_MHz": 1.1}, "O2": {"Vzz_1e21_V_per_m2": -2.71, "asymmetry": 0.48, "isotope": "17O", "quadrupole_coupling_size_MHz": 1.68, "highest_NQR_line_MHz": 0.483}, "O3": {"Vzz_1e21_V_per_m2": -3.12, "asymmetry": 0.52, "isotope": "17O", "quadrupole_coupling_size_MHz": 1.93, "highest_NQR_line_MHz": 0.553}, "O4": {"Vzz_1e21_V_per_m2": 6.19, "asymmetry": 0.41, "isotope": "17O", "quadrupole_coupling_size_MHz": 3.83, "highest_NQR_line_MHz": 1.11}}}, "structure": {"cell": {"a": 8.34, "c": 26.735}, "sites": [["Al", "6a", 0, 0, 0], ["Tc", "18b", 0.0106, 0.3055, 0.0903], ["O", "18b", 0.0744, 0.2123, 0.0403], ["O", "18b", 0.1779, 0.4215, 0.4017], ["O", "18b", 0.1898, 0.3907, 0.2931], ["O", "18b", 0.204, 0.4575, 0.1257]], "relaxed_in": "r²SCAN", "starting_structure": "a guess, made by putting other elements into another crystal's structure, and relaxing or resizing it with learned potentials"}, "ground_state": {"method": "r²SCAN", "program": "dft", "energy_above_hull_meV_per_atom": 0, "magnetic_order": "none"}, "notes_on_the_results": {"notes": ["By Löwdin's projections, Al's p orbital along the axis of Vzz holds 0.42 electrons, and the two across it 0.42 each on average. These counts move charge from anions to cations, so they compare only between sites with like neighbours, and to about 0.03 electron. In our tests an imbalance of under 0.2 electron followed the gradient poorly."]}, "run_times": {"this_property": ["r²SCAN single point with electric field gradients (32 atoms, 108 k-points): 42 s on 16 vCPUs (Intel Xeon).", "r²SCAN single point (32 atoms, 108 k-points): 31 s on 16 vCPUs (Intel Xeon).", "Together these used 19 vCPU-minutes."]}}